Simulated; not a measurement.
{"what": "the Si 2p and O 1s XPS lines at a defect", "defect": "a vacancy of O", "place": "0.9 Å into the amorphous SiO₂ from interface 2, Si(110) under SiO₂", "stack": "SiO₂ on Si(110)", "series": ["XPS lines: the O vacancy in a stack of SiO₂ on Si(110), by its depth at interface 2, Si(110) under SiO₂"], "model": "The clean cell has 231 atoms and is 10.9 × 11.5 Å in the plane. It repeats 19 Å of Si and 12 Å of amorphous SiO₂, with no vacuum. In the plane the Si has r²SCAN's lattice constant (a = 5.444 Å). The film is one small, fully bonded network of about 2.3 g/cm³, which stands in for the glass. The channel's atoms with one, two and three bonds to O number 10, 1 and 0 at interface 1, and 10, 0 and 0 at interface 2. The cell is one of 48 networks that were annealed by switching bonds under a model of springs, with six H atoms on chosen sorts of site. The learned potential PET-MAD relaxed the lowest, and r²SCAN chose among eight for a low energy, a clean gap, a small field in the channel and a usual density. The cell was aged until 47 anneals and pushes with PET-MAD proposed nothing that r²SCAN put 0.01 eV lower. r²SCAN then relaxed its atoms and its period. A real interface has many local structures, and this is only one.", "method": "XPS binding energies by ΔSCF in VASP 6.6.1, with plane waves to 420 eV and PAW potentials, in the screened hybrid HSE06, the meta-GGA r²SCAN and the GGA PBEsol, each self-consistent. A binding energy is the total energy with one core electron taken from one atom, less the ground state's, with the atoms held. The valence electrons relax about the hole. The hole is spherical and has no spin, and the other core electrons are frozen, so there are no multiplets, spin–orbit splittings, satellites or widths. The structures were relaxed beforehand in our DFT code's HSE06. The runs have the one k-point (¼, ¼, ¼). The electron leaves the cell, and the hole's periodic images are removed by this study's own solution of Komsa and Pasquarello's model, with the layers' calculated optical permittivities. That leaves a lone hole at its nearest interface, with the thick layer on each side going on for ever, and with any layer of under 8.5 Å between them as it is. No layer has free carriers. The defect has the lowest form that a search found near its site, from starts that were built by rule or proposed by learned potentials. It's named as it was built, and its bonds show what it became. Only a few of the added and near atoms have a hole. Most near ones were picked for a bond to an added atom or for the largest change of their potential in our DFT code, so they aren't typical. Each charge has the spin that a search for lower electronic states found in our DFT code, and keeps it with the hole. Of the charges that stayed at the defect, those given are up to three that HSE06 has lowest as the Fermi level crosses the gap of Si, with the one at its top, and the neutral one of a bare O vacancy. None under −4 was tried, and those over +4 only for some impurities and added protons. The defect's own images are removed by that model too, with static permittivities, and its cell is lined up with the clean stack at the far atoms. The PAW files are H, O and Si_GW. VASP's warning from BRMIX comes once, as a charged cell's run starts from neutral atoms' densities, and is harmless there. Where mixing didn't settle, a run went on by direct minimisation, and any error from FEXCP is that first try's.", "known_errors": "Against measurements, this study's HSE06 values (r²SCAN's at metals) were off on average by 0.32 eV (28.4%) in 55 shifts of atoms at interfaces or defects (with the right sign in 50 of the 51 of 0.3 eV or more), 0.33 eV (12.1%) in 16 shifts between layers (with the right sign in 16 of the 16 of 0.3 eV or more) and 0.42 eV (42% of a typical shift of 1 eV) in 38 lines counted from another element's or from a metal's Fermi level. Our marks are 25% with nine right signs in ten for each of the first two groups, and 0.5 eV for the third. By those, the first misses. Without GeO₂'s values, whose miss led us to change Ge's PAW file, the first group was 0.29 eV (26.6%) off, and the first misses. 49 more measured values have no calculated one. A measured peak's assignment to a bonding is itself often inferred, and some were measured on another shell, as Ga's and Ge's 3d. Of the shifts in the first two groups, Si's 36 were 0.20 eV (10.8%) off; O's 12 were 0.50 eV (32.1%) off. As a test of the frozen core, HSE06's shifts between gas molecules were set against all-electron ΔSCF in PySCF: Si 2p was, on average over 5 shifts, 0.26 eV (12%) too large; O 1s was, on average over 15 shifts, 0.02 eV (1%) off. In r²SCAN, a cell of twice the area moved six shifts in three clean stacks by up to 0.04 eV (4% of a shift of 1 eV), and a 4 × 4 mesh of k-points by up to 0.01. A shift between two layers includes this model's interface dipole. Its error can only be judged from the band offsets, which have the functional's own error too. In our DFT code's HSE06 its barrier for holes from Si into amorphous SiO₂, as a mean over its interfaces, is 0.91 eV (20%) under the median of 4 laboratories' measurements. Over this study's defects the size checks average 0.02, 0.03 and 0.07 eV at charges 0, ±1 and ±2 (about 9, 3 and 6% of the initial-state changes), though far-reaching forms have none. At ±3 and ±4, where few have one, the correction for the defect's images averages 0.4 eV (25%). No higher charge has one, so those are the least sure. ", "conventions": "A shift is positive where the binding energy is higher, and counts from a layer's mean line in the clean stack: Si 2p from that of the Si and O 1s from that of the amorphous SiO₂. A mean line is that of the layer's regular inner atoms, with their mean initial state and the mean screening of up to three of them. A shift's initial-state part is that of the core's Kohn–Sham level in the ground state, and its final-state part is the rest, which comes from how the hole is screened. Each binding energy is calculated as a difference from the same line in a gas, and put on an absolute scale by the measured Si 2p at 107.3 eV in SiH₄ (as given in Ozaki, arXiv:1607.05544, 2016) and O 1s at 539.9 eV in H₂O (as given in Huang, J. Chem. Theory Comput., 20, 7990, 2024). A shift uses no measured value. The valence edge of Si is its bulk's, at the layer's middle in the clean stack, in each functional's own bands, and a crystal's includes spin–orbit coupling. Its distance from this cell's last filled level is our DFT code's, with r²SCAN's for PBEsol. A measurement from the Fermi level is higher by that level's height over the edge. An IAO charge is an atom's charge in our DFT code's intrinsic atomic orbitals, in HSE06, without the hole. Atoms keep their numbers in the clean stack. A depth counts from the plane that divides two layers, which an interface's own atoms can lie on either side of. Both interfaces are Si(110) under SiO₂. Added atoms follow the last. A change is an atom's binding energy with the defect, less its own in the clean stack. Places in Å count from the defect's centre, with z across the layers. A size check is what a cell of twice the area, relaxed again, would add to a line's initial-state part, going by the potential at that atom in our DFT code's HSE06. The values don't include it.", "mean_lines_of_the_clean_stack": [{"line": "Si 2p", "layer": "Si", "inner_atoms": 72, "of_which_a_hole_counts_in_the_mean": 1, "shift_eV": "the zero", "Si 2p binding energy from the valence edge of Si, eV": {"HSE06": 99.14, "r²SCAN": 99.28, "PBEsol": 99.59}, "standard_deviation_of_their_initial_state_shifts_in_PBEsol_eV": 0.04, "slope_of_the_layer's_initial_state_shifts_along_z_in_PBEsol_eV_per_nm": 0.02, "part of the line that is screening by the other layers, in the continuum model, eV": 0.02}, {"line": "Si 2p", "layer": "amorphous SiO₂", "inner_atoms": 17, "of_which_a_hole_counts_in_the_mean": 3, "shift_eV": {"HSE06": 3.9, "r²SCAN": 4.02, "PBEsol": 3.65}, "Si 2p binding energy from the valence edge of Si, eV": {"HSE06": 103.04, "r²SCAN": 103.3, "PBEsol": 103.24}, "standard_deviation_of_their_initial_state_shifts_in_PBEsol_eV": 0.13, "slope_of_the_layer's_initial_state_shifts_along_z_in_PBEsol_eV_per_nm": 0.04, "part of the line that is screening by the other layers, in the continuum model, eV": -0.26}, {"line": "O 1s", "layer": "amorphous SiO₂", "inner_atoms": 34, "of_which_a_hole_counts_in_the_mean": 3, "shift_eV": "the zero", "O 1s binding energy from the valence edge of Si, eV": {"HSE06": 532.06, "r²SCAN": 532.38, "PBEsol": 532.55}, "standard_deviation_of_their_initial_state_shifts_in_PBEsol_eV": 0.11, "slope_of_the_layer's_initial_state_shifts_along_z_in_PBEsol_eV_per_nm": 0.04, "part of the line that is screening by the other layers, in the continuum model, eV": -0.22}], "the_same_atoms_in_the_clean_stack": [{"atom": "Si148", "place": "2.4 Å into the amorphous SiO₂ from interface 2", "bonds_angstrom": {"O181": 1.598, "O213": 1.61, "O195": 1.615, "O221": 1.616}, "iao_charge": 1.83, "Si 2p shift, eV": {"HSE06": 3.62, "r²SCAN": 3.74, "PBEsol": 3.34}, "parts_of_PBEsol's_shift_eV": {"initial_state": 1.31, "final_state": 2.03}}, {"atom": "Si1", "place": "0.5 Å into the Si from interface 2", "bonds_angstrom": {"O221": 1.663, "Si3": 2.358, "Si7": 2.374, "Si23": 2.416}, "iao_charge": 0.53, "Si 2p shift, eV": {"HSE06": 0.99, "r²SCAN": 0.99, "PBEsol": 0.89}, "parts_of_PBEsol's_shift_eV": {"initial_state": 0.53, "final_state": 0.36}}, {"atom": "O181", "place": "3.4 Å into the amorphous SiO₂ from interface 2", "bonds_angstrom": {"Si134": 1.596, "Si148": 1.598}, "bond_angles_degrees": [174], "iao_charge": -0.93, "O 1s shift, eV": {"HSE06": -0.02, "r²SCAN": 0.0, "PBEsol": -0.04}, "parts_of_PBEsol's_shift_eV": {"initial_state": 0.03, "final_state": -0.07}}], "with_the_defect": [{"charge": "0", "net_spin_moment_mu_B": 0, "Fermi levels at which our DFT code's HSE06 has it lowest of the charges that stayed at the defect, in eV over the valence edge of Si where that layer comes nearest, in a gap of 1.13 eV": [0.0, 1.13], "place": "0.9 Å into the amorphous SiO₂ from interface 2", "new_bonds_angstrom": {"Si1–Si148": 2.54}, "atoms_with_a_hole": [{"atom": "Si148", "which": "1.4 Å from the defect's centre", "place": "2.2 Å into the amorphous SiO₂ from interface 2", "bonds_angstrom": {"O181": 1.616, "O195": 1.626, "O213": 1.636, "Si1": 2.54}, "iao_charge": 1.48, "Si 2p shift, eV": {"HSE06": 2.86, "r²SCAN": 2.92, "PBEsol": 2.58}, "parts_of_PBEsol's_shift_eV": {"initial_state": 1.52, "final_state": 1.06}, "change_eV": {"HSE06": -0.76, "r²SCAN": -0.82, "PBEsol": -0.76}, "parts_of_PBEsol's_change_eV": {"initial_state": 0.21, "final_state": -0.97}, "size_check_eV": -0.01}, {"atom": "Si1", "which": "1.4 Å from the defect's centre", "place": "0.3 Å into the Si from interface 2", "bonds_angstrom": {"Si3": 2.374, "Si7": 2.406, "Si23": 2.485, "Si148": 2.54}, "iao_charge": -0.13, "Si 2p shift, eV": {"HSE06": 0.39, "r²SCAN": 0.36, "PBEsol": 0.35}, "parts_of_PBEsol's_shift_eV": {"initial_state": 0.29, "final_state": 0.06}, "change_eV": {"HSE06": -0.6, "r²SCAN": -0.63, "PBEsol": -0.54}, "parts_of_PBEsol's_change_eV": {"initial_state": -0.24, "final_state": -0.3}, "size_check_eV": -0.01}, {"atom": "O181", "which": "2.4 Å from the defect's centre", "place": "3.0 Å into the amorphous SiO₂ from interface 2", "bonds_angstrom": {"Si134": 1.609, "Si148": 1.616}, "bond_angles_degrees": [165], "iao_charge": -0.92, "O 1s shift, eV": {"HSE06": -0.29, "r²SCAN": -0.27, "PBEsol": -0.32}, "parts_of_PBEsol's_shift_eV": {"initial_state": 0.16, "final_state": -0.48}, "change_eV": {"HSE06": -0.27, "r²SCAN": -0.27, "PBEsol": -0.27}, "parts_of_PBEsol's_change_eV": {"initial_state": 0.13, "final_state": -0.4}, "size_check_eV": 0.0}], "near_atoms_angstrom": {"Si1": [0.74, 0.02, 1.15], "Si148": [0.29, -0.35, -1.32], "O181": [0.3, 1.04, -2.15], "O213": [-0.92, -1.17, -2.04], "O195": [1.66, -1.16, -1.65], "Si7": [2.11, 1.97, 1.49], "Si23": [-0.68, 0.08, 3.19], "Si3": [2.19, -1.79, 1.64], "O216": [0.09, -3.49, 0.06], "O231": [-3.15, -1.9, -0.02], "O184": [-0.12, 3.69, 0.15], "O198": [-3.18, 2.12, -0.06], "O174": [3.16, 2.15, 0.23], "O173": [3.44, -1.83, 0.55], "Si134": [0.27, 2.17, -3.29], "Si149": [-1.91, -1.39, -3.32], "Si151": [2.09, -2.53, -2.42]}, "PBEsol's initial-state changes of the near atoms' lines, with no hole, eV": {"Si1 2p": -0.24, "Si148 2p": 0.21, "O181 1s": 0.13, "O213 1s": 0.13, "O195 1s": 0.07, "Si7 2p": 0.19, "Si23 2p": 0.24, "Si3 2p": 0.09, "O216 1s": 0.02, "O231 1s": 0.0, "O184 1s": 0.01, "O198 1s": 0.02, "O174 1s": 0.02, "O173 1s": 0.02, "Si134 2p": 0.05, "Si149 2p": 0.09, "Si151 2p": 0.04}}], "agreement_of_the_functionals_on_the_changes": {"margin": 0.1, "all methods": {"on_each_atom's_sign": {"agree": 3, "disagree": 0}, "on_each_pair's_order": {"agree": 3, "disagree": 0}}, "r²SCAN against HSE06": {"on_each_atom's_sign": {"agree": 3, "disagree": 0}, "on_each_pair's_order": {"agree": 3, "disagree": 0}, "mean_difference": -0.03, "mean_absolute_difference_as_percent_of_the_mean_size": 5.5, "mean_absolute_difference_in_changes_between_atoms_as_percent_of_their_mean_size": 12.2}, "PBEsol against HSE06": {"on_each_atom's_sign": {"agree": 3, "disagree": 0}, "on_each_pair's_order": {"agree": 3, "disagree": 0}, "mean_difference": 0.02, "mean_absolute_difference_as_percent_of_the_mean_size": 3.7, "mean_absolute_difference_in_changes_between_atoms_as_percent_of_their_mean_size": 12.2}}, "median minutes for one hole on 32 CPUs, with each functional starting from the last one's orbitals": {"PBEsol": 2.9, "r²SCAN": 4.1, "HSE06": 13.1}, "run_times": ["single points of the ground state in VASP, in PBEsol, then r²SCAN, then HSE06, 2 runs (230 to 231 atoms): 1,434 to 1,900 s each on 32 vCPUs (AMD EPYC).", "single points with a core hole in VASP, in PBEsol, then r²SCAN, then HSE06, 13 runs (230 to 231 atoms): 803 to 1,634 s each on 32 vCPUs (AMD EPYC, Intel Xeon)."]}